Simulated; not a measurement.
{"material": "amorphous In₆₅Sn₃₅ oxide", "family": "amorphous oxide semiconductors", "design": {"base": "In", "second": "Sn", "second_percent": 35, "third": null, "third_percent": 0, "fourth": null, "fourth_percent": 0}, "nominal_atomic_percent": {"In": 24.3, "O": 62.62, "Sn": 13.08}, "method": "The learned potential PET-MAD-S 1.6 cooled 6 melts of about 99 atoms (starting temperature 3600 to 4200 K) at 80 to 92 K/ps, with its pressure corrected to DFT's, to 45% of their starting temperature, and then to 300 K in a few ps. r²SCAN+rVV10 then relaxed each glass's atoms and volume at 0 K. Springs kept the hot anions from pairing. So fast a quench leaves more disorder than a real glass has, and the composition may really crystallise or unmix. VASP then calculated the cells in r²SCAN+rVV10 at one k-point, without spin. A cell counts as relaxed if no force is over 0.15 eV/Å. A learned potential proposes how the ions follow a strain or a field, and directions in which it slides are pinned. That can leave one cell's modulus a fifth too high. The moduli are Voigt's averages, an upper bound. Neighbours are counted within 1.32 times the cation's usual distance to its three nearest anions, and their means are over the cations. The mean bond length averages each kind of bond's median. The formation energy is from the elements' crystals and molecules, whose runs had their own cutoff and k-meshes, with no correction. The electrons' responses are plain r²SCAN's. ε∞ is from our DFT code, by perturbation theory on a 3×3×3 mesh, with the cells as VASP had relaxed them. The ions' part of κ is VASP's, with Born charges from a finite field at one k-point. The spectrum is VASP's, of independent electrons on a 3×3×3 mesh, with the empty bands raised by HSE06's shift. Tauc's line is fitted where α is 30,000 to 200,000 per cm, and no gap is given where it ends well below the cells' lowest transitions. The index is at 633 nm, from our DFT code's ε∞, with that spectrum's dispersion.", "check_against_measurements": {"summary": "Against measurements on dense films and bulk glasses of oxides and oxynitrides, this method's mean error, and its root-mean-square error in a change, were: density 1% low and 5% (45 cases); Young's modulus 18% low and 21% (29 cases); index 1% high and 3% (34 cases); dielectric constant κ 3% low and 37% (76 cases); Tauc gap 13% low and 23% (31 cases, and 1 with no value). Over amorphous materials of all sorts, they were 1% high and 2% for 50 bond lengths, and 1% high and 13% for 53 coordination numbers. No formation energy or thermal conductivity was compared. Those cases had ε∞ from VASP's finite field at one k-point, so the index and κ with our DFT code's ε∞ haven't been compared with measurements.", "properties": {"density": {"bar": "met", "least_change_taken_as_resolved": "12%"}, "Young's modulus": {"bar": "missed, with an error in a change of 21% (23% among films), against a bar of 11% and 64% for predicting no change", "least_change_taken_as_resolved": "26%"}, "refractive index": {"bar": "missed, with an error in a change of 4.1% among films, against a bar of 3.5% and 19% for predicting no change", "least_change_taken_as_resolved": "7%"}, "dielectric constant κ": {"bar": "missed, with an error in a change of 37% (45% among films), against a bar of 15% and 90% for predicting no change", "least_change_taken_as_resolved": "57%"}, "mean bond length": {"bar": "missed, with an error in a change of 2.7% among films, against a bar of 2% and 22% for predicting no change", "least_change_taken_as_resolved": "4%"}, "mean coordination number": {"bar": "missed, with an error in a change of 13% (15% among films), against a bar of 10% and 69% for predicting no change", "least_change_taken_as_resolved": "17%"}}}, "density_g_per_cm3": {"mean": 6.733, "standard_error": 0.026, "cells": 6}, "youngs_modulus_gpa": {"mean": 110.825, "standard_error": 2.913, "cells": 6}, "refractive_index": {"mean": 2.165, "standard_error": 0.004, "cells": 4}, "static_dielectric_constant": {"mean": 15.375, "standard_error": 0.552, "cells": 4}, "mean_coordination": {"mean": 5.689, "standard_error": 0.012, "cells": 6}, "mean_bond_length_angstrom": {"mean": 2.12, "standard_error": 0.004, "cells": 6}, "formation_energy_ev_per_atom": {"mean": -1.772, "standard_error": 0.002, "cells": 6}, "reuss_lower_bound_on_youngs_modulus_gpa": 100.762, "neighbours": {"In": {"O": {"number": 5.646, "median_distance_angstrom": 2.154}}, "O": {"In": {"number": 2.185, "median_distance_angstrom": 2.154}, "Sn": {"number": 1.21, "median_distance_angstrom": 2.059}}, "Sn": {"O": {"number": 5.769, "median_distance_angstrom": 2.059}}}, "notes_on_the_results": {"remarks": ["HSE06's highest filled and lowest empty levels at Γ, which may be a defect's, lie 2.18, 2.28, 2.07, 2.17 eV apart in the cells. It puts the six levels on each side of the gap 1.08 eV further apart, on average, than r²SCAN does.", "No Tauc gap is given, since the fitted line ends below the cells' lowest transitions.", "The cells' own indices are 2.155, 2.162, 2.176, 2.167, and those cells' mean density is 6.701 g/cm³."]}, "run_times": ["melt and quench on the learned potential PET-MAD-S 1.6, 2 runs (99 atoms): 5,874 to 6,115 s each on 4 vCPUs (Intel Xeon).", "melt and quench on the learned potential PET-MAD-S 1.6, 4 runs (99 atoms): 2,644 to 5,347 s each on 16 vCPUs (AMD EPYC, Intel Xeon).", "r²SCAN response to a field in our DFT code, 4 runs (99 atoms): 29 to 36 s each on one H100."]}